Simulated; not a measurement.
{"formula": "YPO4", "space_group": "I4_1/amd", "property": "the optical frequencies, with the atoms that move in each", "method": {"name": "lattice dynamics at Γ, starting from the crystal as relaxed in revPBE+D3", "program": "our DFT code", "run_in": "revPBE+D3", "as_run": ["Our DFT code calculated the vibrations at Γ by perturbation theory in revPBE+D3, for the relaxed crystal."], "in_general": "The harmonic frequencies at the zone centre of the primitive cell are calculated in the ground state's own method and magnetic order, for a metal or an insulator. They leave out the longitudinal shift, anharmonicity and the rest of the zone, so they can't show that a crystal is stable. Against 15 or more crystals' measurements, r²SCAN's and HSE06's highest frequency was typically 2 or 3% off, more if soft. Our DFT code gives the force constants, or VASP the forces on displaced atoms, from which our own scripts take them. The scripts impose the crystal's symmetry and the acoustic sum rule, and find the modes."}, "notes": ["Our DFT code calculated the vibrations at Γ by perturbation theory in revPBE+D3, for the relaxed crystal."], "values": {"lowest_optical_vibration_at_Γ_in_cm⁻¹": 99, "highest_vibration_at_Γ_without_the_longitudinal_shift_in_cm⁻¹": 1027}, "structure": {"origin_choice": 2, "cell": {"a": 6.904, "c": 6.052}, "sites": [["Y", "4a", 0, 0.75, 0.125], ["P", "4b", 0, 0.25, 0.375], ["O", "16h", 0, 0.0741, 0.2149]], "relaxed_in": "revPBE+D3", "starting_structure": "a measured one from the Crystallography Open Database"}, "notes_on_the_results": {"notes": ["Optical vibrations at Γ in cm⁻¹, each with the element that has the largest share of its kinetic energy: 99 (100% O), 147 (×2, 56% O), 176 (86% Y), 196 (×2, 59% Y), 215 (×2, 46% Y), 218 (100% O), 286 (49% Y), 292 (×2, 67% O), 303 (62% O), 307 (100% O), 326 (×2, 93% O), 397 (100% O), 461 (100% O), 491 (×2, 71% O), 534 (100% O), 551 (×2, 77% O), 608 (65% O), 629 (70% O), 954 (100% O), 959 (×2, 59% O), 967 (100% O), 990 (×2, 59% O), 1026 (60% O), 1027 (55% O). In a polar crystal these are the transverse frequencies.", "Each element's frequency in cm⁻¹, if one of its atoms moved in every primitive cell, all in step, with the other atoms held, as a root mean square over sites and directions: Y 201, P 712 and O 575. The root mean square of all the frequencies at Γ, with the three acoustic ones as zero, is 558 cm⁻¹."]}, "run_times": {"this_calculation": ["Our DFT code, revPBE+D3 DFPT Γ-point phonons with their ground state (12 atoms, 4×4×4 k-mesh): 34 s on 4 vCPUs (Intel Xeon)."]}}